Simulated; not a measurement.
{"formula": "RhTaO4", "space_group": "I4_1md", "property": "dielectric response", "method": {"name": "r²SCAN perturbation theory, at 0 K", "program": "dft", "known_error": "In our tests against measurements, in r²SCAN, electronic permittivities over 5, in transition metals' compounds, were typically 16% too high (12 crystals), and static ones from 20 to 40 were 16% off (20, mostly measured at room temperature)."}, "notes": ["In our tests on crystals that have gaps under 1.5 eV and no Pb or Bi, the electronic permittivity was up to 40% off.", "The indices and the reflectance, at normal incidence, hold well below the gap and above the vibrations, and the polarisability is by Clausius and Mossotti's relation. A single permittivity is a mean over directions, and the single index and the reflectance follow from the mean electronic permittivity. The principal indices are listed lowest first, and the birefringence is their spread.", "Tensors have x along a and y in the plane of a and b, and a Born tensor is that of the atom at its site's listed position, with a row for each direction of the field. An element's sites are numbered in the structure's order.", "The listed frequencies are harmonic, at Γ and transverse, with each degenerate set given once. Stability away from Γ wasn't calculated.", "The static permittivity is for a cell that keeps its shape, so it leaves out any part from a piezoelectric strain.", "The values leave out spin–orbit coupling.", "The remaining notes are on the crystal's structure and ground state.", "In our tests on compounds of Rh, Ir, Pd, Pt or Au with oxygen or a halogen, the gap in r²SCAN was typically 30 to 50% narrower than HSE06's, which may itself be too wide."], "caution": "Some of these results are doubtful; see the notes after them.", "structure": {"cell": {"a": 6.681, "c": 6.031}, "sites": [["Rh", "4a", 0, 0, 0], ["Ta", "4a", 0, 0, 0.4871], ["O", "8b", 0, 0.1972, 0.7416], ["O", "8b", 0, 0.2016, 0.2599]], "relaxed_in": "r²SCAN", "starting_structure": "a calculated one from the Materials Project"}, "values": {"static_permittivity": 25.1, "electronic_permittivity": 7.58, "ionic_permittivity": 17.6, "refractive_index": 2.75, "principal_refractive_indices": [2.726, 2.726, 2.805], "birefringence": 0.079, "reflectance_below_the_gap": 0.218, "electronic_polarisability_Å3_per_formula_unit": 11.0, "static_permittivity_tensor": [[27.9, 0, 0], [0, 27.9, 0], [0, 0, 19.7]], "electronic_permittivity_tensor": [[7.43, 0, 0], [0, 7.43, 0], [0, 0, 7.87]], "born_charges_e": [{"site": "Rh", "mean": 1.97, "tensor": [[2.57, 0, 0], [0, 1.19, 0], [0, 0, 2.16]]}, {"site": "Ta", "mean": 7.43, "tensor": [[7.83, 0, 0], [0, 6.19, 0], [0, 0, 8.29]]}, {"site": "O1", "mean": -2.79, "tensor": [[-0.9, 0, 0], [0, -4.39, -0.43], [0, 0.05, -3.09]]}, {"site": "O2", "mean": -1.91, "tensor": [[-0.82, 0, 0], [0, -2.78, 0.7], [0, 0.14, -2.13]]}], "infrared_active_frequencies_cm-1": [118, 169, 226, 250, 283, 344, 456, 475, 515, 537, 557, 639, 702, 808], "permittivity_that_each_adds": [6.3, 3.36, 2.02, 0.93, 0.39, 0.52, 1.69, 0.13, 0.5, 0.16, 1.04, 0.02, 0.45, 0.04], "other_optical_frequencies_cm-1": [123, 144, 233, 290, 295, 391, 478, 572, 711, 837], "highest_polar_longitudinal_frequency_cm-1": 819}, "ground_state": {"method": "r²SCAN", "program": "dft", "energy_above_hull_meV_per_atom": 12, "magnetic_order": "none"}, "notes_on_the_results": {"notes": ["The k-mesh may be coarse for the vibrations. It wasn't refined further, since a small error in their forces would change the static permittivity by under 4%.", "The least direct gap is only 1.36 eV in r²SCAN, whose gaps are usually too narrow, so the electronic permittivity and the figures that grow with it may be too large. In our tests r²SCAN's ε∞ was 7% above measurement in GaAs, but 29% in Cu₂O, whose band edge has d states.", "Of the 17.6 that the ions add to the mean permittivity, 6.30 comes from the vibration at 118 cm⁻¹ (kinetic energy 44% Ta, 37% Rh and 20% O), 3.36 from that at 169 cm⁻¹ (68% Ta, 17% Rh and 16% O) and 2.02 from that at 226 cm⁻¹ (44% Ta, 41% Rh and 15% O). The polar vibrations' mean frequency, weighted by what each adds and taken over inverse squares, is 165 cm⁻¹.", "The lowest optical vibration's kinetic energy is 44% Ta, 37% Rh and 20% O, and the highest one's 100% O.", "The remaining notes are on the crystal's structure and ground state.", "The crystal lies 12 meV per atom above another structure of this formula, one from our own calculations in space group P-42_1m."]}, "run_times": {"this_property": ["r²SCAN DFPT Γ-point phonons, permittivity and Born charges with their ground state (12 atoms, 192 k-points, further k-points of its own for the field's response): 4.0 min on 4 vCPUs (Intel Xeon Platinum 8175M)."]}}